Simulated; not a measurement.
{"formula": "Tm2Si2O7", "space_group": "C2/m", "property": "effective masses", "method": {"name": "r²SCAN without spin–orbit coupling or phonons, as the bare bands' conductivity masses, averaged over each edge's carriers at 300 K", "program": "Our DFT code and BoltzTraP2 26.3.1"}, "notes": ["A carrier's mass is the harmonic mean over directions.", "The distance to the next band is the least at one k-point, among the states within 0.1 eV of the edge.", "Real 4f levels, which are left out, can lie within the gap, and then take the place of a band edge.", "The remaining notes are on the crystal's structure and ground state.", "Tm is calculated as trivalent, with its 4f electrons held in the core, so their moment and levels are left out. Its PAW file is pslibrary's, regenerated with an added f projector that was set by agreement with VASP.", "The gap in r²SCAN is usually too narrow, but the 4f levels that are left out, above all Pr's and Tb's, can really lie inside a wide gap, and make the real one narrower still."], "caution": "Some of these results are doubtful; see the notes after them.", "values": {"electron_mass_mₑ": 0.51, "electron_masses_by_direction_mₑ": {"at 31° from a": 0.48, "at 31° from the normal to the ab plane": 0.51, "along b": 0.53}, "electron_density_of_states_mass_mₑ": 0.5, "effective_density_of_conduction_states_at_300_K_per_cm3": 8.8e+18, "conduction_bottom_at": "Γ", "distance_to_the_next_conduction_band_eV": 1.35, "hole_mass_mₑ": 3.3, "hole_masses_by_direction_mₑ": {"at 31° from a": 1.8, "at 31° from the normal to the ab plane": 5.9, "along b": 6.2}, "hole_density_of_states_mass_mₑ": 4.5, "effective_density_of_valence_states_at_300_K_per_cm3": 2.4e+20, "valence_top_at": "Γ", "distance_to_the_next_valence_band_eV": 0.07}, "structure": {"cell": {"a": 6.773, "b": 8.844, "c": 4.718, "beta": 102.02}, "sites": [["Tm", "4g", 0, 0.3073, 0], ["Si", "4i", 0.2201, 0, 0.4117], ["O", "2c", 0, 0, 0.5], ["O", "4i", 0.384, 0, 0.7162], ["O", "8j", 0.2366, 0.1513, 0.2199]], "relaxed_in": "r²SCAN", "starting_structure": "a measured one from the Crystallography Open Database"}, "ground_state": {"method": "r²SCAN", "program": "our DFT code", "energy_above_hull_meV_per_atom": 0, "magnetic_order_without_4f_moments": "none"}, "notes_on_the_results": {"on_the_method": {"known_error": "We have no test on bands as narrow as its holes', whose masses depend strongly on the functional, and whose real carriers often hop as small polarons."}}, "run_times": {"this_property": ["Our DFT code, r²SCAN single point with band energies (11 atoms, 75 k-points, bands at 114 k-points): 12 s on 4 vCPUs (AMD EPYC).", "Our DFT code, r²SCAN single point with band energies, 4 runs (11 atoms, 75 k-points): from 6 s (bands at 138 k-points) to 9 s (bands at 320 k-points) on 16 vCPUs (AMD EPYC), summing to 32 s.", "BoltzTraP2, band interpolation and Boltzmann transport (11 atoms, 4 bands, 514 irreducible k-points): 9 s on 4 vCPUs (AMD EPYC).", "Together these used 9.9 vCPU-minutes."]}}